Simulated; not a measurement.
{"material": "LuZn", "space_group": "Pm-3m (221)", "method": "Plane-wave PAW DFT in our DFT code, on a perfect, fully ordered crystal, which may really be disordered, or stable only at another pressure or temperature. The main method, r²SCAN, relaxed it at 0 K within its space group, and searched its primitive cell for a lower electronic or magnetic state. Its Fermi surface is in r²SCAN, PBEsol, LAK (the meta-GGA of Lebeda, Aschebrock and Kümmel), HSE06 and r²SCAN with spin–orbit coupling, all from that structure and any moments, with no further search. Spin–orbit coupling is left out unless it's named. The interpolated bands were cut into sheets at a row of energies, for a thermal mean at 295 K, and Chambers's formula was summed over the electrons' semiclassical orbits on them, without magnetic breakdown. Except in any section on phonons, the scattering isn't calculated. Every state is assumed to have either the same mean free path λ or the same relaxation time, whose size then cancels from the weak-field Hall coefficient.", "definitions": "The Hall tensor R is that of E = (R B) × J, and is negative for electrons. Its mean is a third of its trace. The Hall density is 1/|eR|, from that mean, and counts the carriers only for a single round pocket. ρλ is the resistivity times an equal path, and its mean is that of the mean conductivity. The Hall mobility is the size of the mean R over the mean resistivity, so in an anisotropic metal it mixes directions. It's left out where the anisotropy is extreme, or puts it above the mobility for every choice of axes. The ballistic conductance is per area of the named plane. x lies along a, y in the plane of a and b, and z at right angles to both.", "tests": "Our tests, as shares of a Hall tensor's largest component (or of 0.5e-10 m³/C, if that is more), for assumed scattering: in the main method, finer meshes and sheets moved about 4,000 metals' tensors at 0 K by a median 0.3%, about one in 100 by over 10%, and the worst by 56%. Our own sum over the triangles stands in for the orbits where the usual sheets failed, where ρλ differs over tenfold between directions, or where the tensors at 0 and 295 K lie very far apart. In PBEsol, VASP with BoltzTraP2 repeated 131 cells of up to 8 atoms within a median 2.5% for equal paths and 5% for equal times, though a tenth were over about 20% off, and the worst 73%. The finer settings moved the mean transverse magnetoresistance at 100 T nm by a median 0.3% of itself and up to 20%, where it's over 0.001%. HSE06's k-mesh is twice as coarse as the others', and neither it nor the phonons' meshes were tested.", "lab_check": "Our Hall coefficients missed their lab check, which was fixed beforehand for equal paths. In 15 nonmagnetic compounds at room temperature, two of them silicides and none an aluminide, the main method's differed from the measured ones by a median 59%, with one sign wrong, and 5 of 14 elements' signs were wrong too. For equal times the compounds' differed by 57%, with no sign wrong. With the phonons' own scattering they differed by 39%, with no sign wrong, in the 14 that gave a value. Most of the measurements are of films or were read off figures, and three doubtful ones were left out. Other studies of three of our worst misses, which we looked for only afterwards, differ from those used by up to tenfold and lie nearer to ours, so these figures may overstate our errors up to twofold.", "series": ["The Lu–Zn system: Hall coefficients", "Crystals in Pm-3m with 1 Zn and 1 X in the primitive cell: Hall coefficients", "Crystals in Pm-3m with 1 Lu and 1 X in the primitive cell: Hall coefficients"], "doubts": ["Some of these results are doubtful; see the notes after them."], "with_the_phonons'_scattering": {"method": "The linearised Boltzmann equation was solved at 295 K, at each functional's own 0 K lattice and without spin–orbit coupling, with harmonic phonons and their couplings from density-functional perturbation theory. It leaves out thermal expansion, anharmonicity, defects and all other scattering. The mean free path is ρλ over the resistivity, averaged over three axes.", "doubts": ["Some of these results are doubtful; see the notes after them."], "by_method": {"r²SCAN": {"Hall_coefficient_1e-10_m3_C": -0.093, "resistivity_uohm_cm": 20.0, "mean_free_path_nm": 5.48, "Hall_mobility_cm2_V_s": 0.47, "cell_lengths_A": [3.46, 3.46, 3.46]}, "PBEsol": {"Hall_coefficient_1e-10_m3_C": -0.164, "resistivity_uohm_cm": 27.3, "mean_free_path_nm": 3.8, "Hall_mobility_cm2_V_s": 0.6, "cell_lengths_A": [3.43, 3.43, 3.43]}, "RPBE": {"Hall_coefficient_1e-10_m3_C": -0.895, "resistivity_uohm_cm": 20.0, "mean_free_path_nm": 5.44, "Hall_mobility_cm2_V_s": 4.5, "cell_lengths_A": [3.536, 3.536, 3.536]}}, "the_resistivity's_lab_check": "This method missed its lab check. At room temperature the main method differed from the measured phonon-limited resistivities of 10 compounds by a factor of 1.6 on average (7 too low). Studies of one compound can differ by 70%. It differed from 16 less certain values, most of which include defects' resistance, by a factor of 1.9 on average (15 too low).", "notes_on_the_results": {"doubts": ["In r²SCAN and PBEsol the program puts the Hall tensor's numerical error at over 5%."]}}, "Hall_coefficient_at_295_K_for_assumed_scattering_1e-10_m3_C": {"r²SCAN": {"equal_mean_free_paths": 1.17, "equal_relaxation_times": 0.989}, "PBEsol": {"equal_mean_free_paths": 0.816, "equal_relaxation_times": 0.655}, "LAK": {"equal_mean_free_paths": 1.24, "equal_relaxation_times": 0.821}, "HSE06": {"equal_mean_free_paths": 1.14, "equal_relaxation_times": 0.756}, "r²SCAN with spin–orbit coupling": {"equal_mean_free_paths": 1.09, "equal_relaxation_times": 1.06}}, "its_mean_for_equal_paths": {"sign": "All 5 methods with a value have it positive, though they share that assumption.", "range_across_methods_1e-10_m3_C": 0.424, "as_percent_of_their_mean_size": 39.0}, "by_band_in_r²SCAN_for_equal_paths": {"about": "The bands near the Fermi level, upwards in energy, but for those with next to no part. Two that a screw axis sticks together on a face of the zone count as one.", "bands": [{"percent_of_the_conductivity": 18.0, "part_of_the_mean_Hall_coefficient_1e-10_m3_C": 0.864}, {"percent_of_the_conductivity": 81.9, "part_of_the_mean_Hall_coefficient_1e-10_m3_C": 0.378}, {"percent_of_the_conductivity": 0.2, "part_of_the_mean_Hall_coefficient_1e-10_m3_C": -0.07}]}, "magnetoresistance": {"about": "The rise of the resistivity in a field, in % and to no finer than 0.001, for equal paths. It depends only on the field times the path. A mean is over fields and currents along x, y and z. These values have no lab check.", "transverse_mean": {"r²SCAN": {"100 T nm": 1.4, "1000 T nm": 23.0}, "PBEsol": {"100 T nm": 1.6, "1000 T nm": 26.0}, "LAK": {"100 T nm": 1.3, "1000 T nm": 22.0}, "HSE06": {"100 T nm": 1.3, "1000 T nm": 22.0}, "r²SCAN with spin–orbit coupling": {"100 T nm": 1.1, "1000 T nm": 22.0}}, "longitudinal_mean": {"r²SCAN": {"100 T nm": 0.33, "1000 T nm": 6.2}, "PBEsol": {"100 T nm": 0.56, "1000 T nm": 9.1}, "LAK": {"100 T nm": 0.25, "1000 T nm": 5.0}, "HSE06": {"100 T nm": 0.25, "1000 T nm": 5.2}, "r²SCAN with spin–orbit coupling": {"100 T nm": 0.19, "1000 T nm": 5.4}}}, "Fermi_surface": {"r²SCAN": {"rho_lambda_1e-16_ohm_m2": 10.9, "mean_speed_1e5_m_s": 6.04, "ballistic_conductance_1e15_S_m2": {"(001)": 0.632, "(110)": 0.708, "(111)": 0.716}}, "PBEsol": {"rho_lambda_1e-16_ohm_m2": 10.5, "mean_speed_1e5_m_s": 5.01, "ballistic_conductance_1e15_S_m2": {"(001)": 0.678, "(110)": 0.736, "(111)": 0.724}}, "LAK": {"rho_lambda_1e-16_ohm_m2": 11.1, "mean_speed_1e5_m_s": 6.57, "ballistic_conductance_1e15_S_m2": {"(001)": 0.615, "(110)": 0.697, "(111)": 0.714}}, "HSE06": {"rho_lambda_1e-16_ohm_m2": 11.1, "mean_speed_1e5_m_s": 7.18, "ballistic_conductance_1e15_S_m2": {"(001)": 0.621, "(110)": 0.7, "(111)": 0.713}}, "r²SCAN with spin–orbit coupling": {"rho_lambda_1e-16_ohm_m2": 11.3, "mean_speed_1e5_m_s": 5.99, "ballistic_conductance_1e15_S_m2": {"(001)": 0.608, "(110)": 0.684, "(111)": 0.695}}}, "at_0_K": {"Hall_coefficient_1e-10_m3_C": {"r²SCAN": {"equal_mean_free_paths": 1.22, "equal_relaxation_times": 0.805}}, "largest_change_of_a_component_with_finer_meshes_and_sheets_in_r²SCAN": {"equal_mean_free_paths": {"1e-10_m3_C": 0.001, "percent_of_the_largest_component": 0.1}, "equal_relaxation_times": {"1e-10_m3_C": 0.006, "percent_of_the_largest_component": 0.8}}}, "copper_calculated_likewise": {"Hall_coefficient_at_295_K_1e-10_m3_C": {"with_the_phonons'_scattering": {"r²SCAN": -0.399, "PBEsol": -0.389, "RPBE": -0.477}, "equal_mean_free_paths": {"r²SCAN": -0.357, "PBEsol": -0.358, "LAK": -0.35, "HSE06": -0.375}, "equal_relaxation_times": {"r²SCAN": -0.452, "PBEsol": -0.453, "LAK": -0.444, "HSE06": -0.472}}, "transverse_magnetoresistance_at_100_T_nm_percent": {"r²SCAN": 0.027, "PBEsol": 0.027, "LAK": 0.027, "HSE06": 0.028}}, "structure_in_r²SCAN": {"conventional_cell": {"lengths_A": [3.46, 3.46, 3.46], "angles_deg": [90.0, 90.0, 90.0]}, "primitive_vectors_A": [[3.46, 0.0, 0.0], [0.0, 3.46, 0.0], [0.0, 0.0, 3.46]], "fractional_sites": [["Lu", 0.0, 0.0, 0.0], ["Zn", 0.5, 0.5, 0.5]]}, "notes_on_the_results": {"doubts": ["The mean Hall coefficient's sign depends on the scattering: r²SCAN's for equal paths is the opposite of that for the phonons' own scattering in r²SCAN, PBEsol and RPBE, and so may be wrong."]}, "run_times": ["r²SCAN relaxation of the crystal, with a search for lower electronic states, in our DFT code (2 atoms): 36 s on 32 vCPUs (AMD EPYC).", "r²SCAN Fermi sheets at 295 K, with their orbits in a magnetic field, in our DFT code (2 atoms): 253 s on 16 vCPUs (Intel Xeon).", "r²SCAN Fermi sheets at 0 K, with their orbits in a magnetic field, in our DFT code, 2 runs (2 atoms): 9 to 15 s each on 16 vCPUs (AMD EPYC, Intel Xeon).", "PBEsol Fermi sheets at 295 K, with their orbits in a magnetic field, in our DFT code (2 atoms): 99 s on 16 vCPUs (AMD EPYC).", "LAK Fermi sheets at 295 K, with their orbits in a magnetic field, in our DFT code (2 atoms): 109 s on 16 vCPUs (Intel Xeon).", "HSE06 Fermi sheets at 295 K, with their orbits in a magnetic field, in our DFT code (2 atoms): 88 s on 16 vCPUs (Intel Xeon).", "r²SCAN with spin–orbit coupling Fermi sheets at 295 K, with their orbits in a magnetic field, in our DFT code (2 atoms): 66 s on 16 vCPUs (AMD EPYC).", "r²SCAN phonons and their Hall coefficient, in our DFT code (2 atoms): 268 s on 32 vCPUs (Intel Xeon).", "PBEsol relaxation of the crystal, with a search for lower electronic states, in our DFT code (2 atoms): 15 s on 32 vCPUs (Intel Xeon).", "PBEsol phonons and their Hall coefficient, in our DFT code (2 atoms): 238 s on 32 vCPUs (AMD EPYC 9755).", "RPBE relaxation of the crystal, with a search for lower electronic states, in our DFT code (2 atoms): 16 s on 32 vCPUs (AMD EPYC).", "RPBE phonons and their Hall coefficient, in our DFT code (2 atoms): 217 s on 32 vCPUs (Intel Xeon)."]}